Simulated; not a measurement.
{"formula": "Ti4GaC2Sb", "space_group": "P-6m2", "property": "electric field gradients and quadrupole couplings", "method": {"name": "r²SCAN", "program": "dft", "known_error": "In our tests on 74 crystals, 83 quadrupole couplings of various elements lay typically 10% from the measured ones, and within 25% four times in five, though small ones can be far off."}, "notes": ["The gradients are for atoms at rest. Vzz is the tensor's principal value of largest size. A coupling is the size of eQVzz/h, for the isotope's tabulated quadrupole moment Q (Stone, IAEA, INDC(NDS)-0833, 2021). A site's number counts its element's sites in the structure's order.", "Spin–orbit coupling is left out, which can move the gradients at and beside Sb. In our tests it moved some heavy elements' by next to nothing, and Bi's in Bi₂Se₃ by over half."], "caution": "Some of these results are doubtful; see the notes after them.", "values": {"sites": {"Ti1": {"Vzz_1e21_V_per_m2": 2.29, "asymmetry": 0.0, "isotope": "49Ti", "quadrupole_coupling_size_MHz": 13.7, "highest_NQR_line_MHz": 2.93}, "Ti2": {"Vzz_1e21_V_per_m2": 1.82, "asymmetry": 0.0, "isotope": "49Ti", "quadrupole_coupling_size_MHz": 10.8, "highest_NQR_line_MHz": 2.32}, "Ga": {"Vzz_1e21_V_per_m2": -16.0, "asymmetry": 0.0, "isotope": "69Ga", "quadrupole_coupling_size_MHz": 66.0, "highest_NQR_line_MHz": 33.0}, "C": {"Vzz_1e21_V_per_m2": 0.16, "asymmetry": 0.0}, "Sb": {"Vzz_1e21_V_per_m2": -26.7, "asymmetry": 0.0, "Vzz_axis": "along c", "isotope": "121Sb", "quadrupole_coupling_size_MHz": 350, "highest_NQR_line_MHz": 105}}}, "structure": {"cell": {"a": 3.147, "c": 13.305}, "sites": [["Ti", "2g", 0, 0, 0.3308], ["Ti", "2h", "1/3", "2/3", 0.1627], ["Ga", "1a", 0, 0, 0], ["C", "2i", "2/3", "1/3", 0.2468], ["Sb", "1d", "1/3", "2/3", 0.5]], "relaxed_in": "r²SCAN", "starting_structure": "a calculated one from the Open Quantum Materials Database"}, "ground_state": {"method": "r²SCAN", "program": "dft", "energy_above_hull_meV_per_atom": 42, "magnetic_order": "none"}, "notes_on_the_results": {"notes": ["By Löwdin's projections, Sb's p orbital along the axis of Vzz holds 1.40 electrons, and the two across it 1.09 each on average. These counts move charge from anions to cations, so they compare only between sites with like neighbours, and to about 0.03 electron. In our tests such counts followed large changes of a gradient, but not always those of about 10%.", "At Ti1, Ti2, Ga and C, a coarser mesh of k-points may change the gradient by up to a quarter, or by 0.04 × 10²¹ V/m² where it is small."]}, "run_times": {"this_property": ["r²SCAN single point with electric field gradients (8 atoms, 4,732 k-points): 16 s on 16 vCPUs (AMD EPYC).", "r²SCAN single point with electric field gradients (8 atoms, 2,000 k-points): 24 s on 4 vCPUs (AMD EPYC).", "r²SCAN single point (8 atoms, 1,024 k-points): 25 s on 4 vCPUs (AMD EPYC).", "Together these used 7.5 vCPU-minutes."]}}